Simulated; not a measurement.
{"formula": "VCoPt2", "space_group": "P4/mmm", "property": "optical response and colour of a metal", "method": {"name": "r²SCAN", "program": "dft", "known_error": "In our tests on 21 metals, its reflectance near 633 nm missed the measured one by 4 percentage points in the median, but by 19 to 28 in copper, TiN and AuAl₂, and in an earlier test by 38 in VN."}, "notes": ["The spectrum is that of independent particles, without local fields or spin–orbit coupling. The free electrons' damping isn't calculated, but taken as 0.1 eV. The transitions between bands are smeared by 0.1 eV, and their lifetimes, which would smooth peaks and dips, are left out.", "A reflectance is a flat surface's at normal incidence, and the colour is that of its mirror reflection in daylight. They and ε are means over polarisations. The film is free-standing and has that mean ε, and the sunlight is AM1.5G. The sphere is far smaller than the wavelength, and a value for a range is a mean over photon energy.", "These are the figures of the magnetic order that is given, and can change much with that order. The plasma energy and colour can be far off if the moments are false.", "The lowest plasmon is taken as the first energy at which ε₁ rises through zero with an ε₂ under 2, or under 5 if that zero is sharp. The strongest peak of energy loss can lie far higher. Over 8 eV ε₁ often grazes zero, so the plasmon can be many eV wide, and another zero could have counted. Its energy hasn't been tested against measurement.", "The remaining notes are on the crystal's structure and ground state.", "r²SCAN puts the magnetic metals Cr, Fe and Co too low in energy beside many of their compounds, so one that has been made can seem unstable, most of all where that element is among its competing phases.", "r²SCAN can give a metal moments that are too large, or that the real one lacks, and can choose the wrong order."], "structure": {"cell": {"a": 3.82, "c": 3.778}, "sites": [["V", "1a", 0, 0, 0], ["Co", "1c", 0.5, 0.5, 0], ["Pt", "2e", 0, 0.5, 0.5]], "relaxed_in": "r²SCAN", "starting_structure": "a calculated one from the Alexandria database"}, "values": {"unscreened_plasma_energy_of_free_electrons_eV": 4.6, "least_unscreened_plasma_energy_over_polarisations_eV": 4.32, "polarisation_of_plasmon_and_onset": "none, as they are those of the mean ε", "lowest_plasmon_eV": 22.26, "interband_onset_eV": null, "reflectance_percent": {"450 nm": 66, "550 nm": 67, "633 nm": 68, "650 nm": 67}, "permittivity_at_633_nm": {"ε1": -1.8, "ε2": 49}, "interband_ε2": {"0.5 eV": 46, "0.75 eV": 32, "1 eV": 26, "1.25 eV": 27, "1.5 eV": 39, "2 eV": 47, "3 eV": 19, "5 eV": 7.3}, "plasmonic_quality_−ε1/ε2_at_633_nm": 0.04, "colour_CIELAB": {"L*": 85, "a*": 0, "b*": 1, "C*": 1}, "sunlight_absorbed_by_an_opaque_piece_percent": 37, "daylight_through_a_10_nm_film_percent": 10, "width_of_hyperbolic_range_eV": 0.0, "absorption_of_a_small_sphere_in_water_um2_per_um3": {"400 to 700 nm": 8.7, "700 to 1350 nm": 2.9}, "mean_interband_ε2_from_800_to_2500_nm": 32}, "ground_state": {"method": "r²SCAN", "program": "dft", "energy_above_hull_meV_per_atom": 30, "magnetic_order": "ferrimagnetic"}, "notes_on_the_results": {"notes": ["The free electrons' plasma energy is 4.60 eV (4.7 across c and 4.3 along c). The mean ε₁ first rises through zero at 0.88 eV, but with an ε₂ of 32 that is too damped to count as a plasmon. The lowest zero that is sharp, or has little loss, is the plasmon at 22.26 eV.", "Up to 8 eV, the mean ε₂ of the transitions between bands has a local peak of 56 at 1.8 eV. It is already over 1 at 0.3 eV, the lowest energy that is looked at, so no onset is given. A clear window, in which it stays under 1 just above the plasmon, is looked for only where the plasmon lies under 5 eV.", "At 633 nm, by axis, ε is −3.2 + 50i across c and 0.85 + 48i along c.", "The absorption of a small sphere of it in water has no strong, clear peak between 0.5 and 5 eV, but rises to 71 μm² per μm³ by 5 eV. The sphere's plasmon needs ε₁ near −3.5 and a small ε₂.", "From 0.84 eV to 0.93 eV, ε₁ is negative for one polarisation and positive for another, and that is the widest of several such stretches. But to count as hyperbolic it has to be larger in size than ε₂ in both, and no such range is 0.05 eV wide. Within that stretch it comes nearest at 0.90 eV, where ε is 3.8 + 34i across c and −2.8 + 25i along c."]}, "run_times": {"this_property": ["r²SCAN single point with independent-particle optics (4 atoms, 3,744 k-points, 1,872-point k-mesh for the optics, 73 bands, k·p interpolation between the k-points, spin-polarised): 1.9 min on 4 vCPUs (AMD EPYC)."]}}